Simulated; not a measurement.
{"formula": "MgCdBr4", "space_group": "C2/m", "property": "relaxed structure and formation energy", "method": {"name": "r²SCAN+rVV10", "program": "dft", "known_error": "On layered crystals in our tests, it missed measured formation enthalpies by 0.08 eV per atom and volumes by 1.9% on average. Its competing phases and elements may have used any of our builds. Put on one zero, their energies agreed within 0.13 meV per atom in nine of ten, but about one magnetic run in fifty ended in another state."}, "notes": ["A learned potential took the relaxation's first steps, and DFT finished it. No distortion of lower symmetry was looked for, except any that an order of spins or orbitals brings, so the crystal may be unstable against one.", "The hull is built from a list of measured and predicted phases of these elements, in the same method. Most of those were relaxed by a learned potential and then loosely by DFT, which in a few left the potential's cell as it was.", "A label such as Br1 counts that element's sites, in the structure's order.", "The formation energy is relative to hcp Mg, hcp Cd and solid Br₂.", "Our list of phases has no other structure of this formula, so none was compared.", "The gap of a halide in r²SCAN+rVV10 is typically 25 to 35% too narrow, by our tests."], "structure": {"cell": {"a": 14.279, "b": 3.902, "c": 6.785, "beta": 118.46}, "sites": [["Mg", "2a", 0, 0, 0], ["Cd", "2d", 0, 0.5, 0.5], ["Br", "4i", 0.1232, 0, 0.4466], ["Br", "4i", 0.3789, 0, 0.0356]], "relaxed_in": "r²SCAN+rVV10", "before_relaxation": {"source": "a calculated one from the Alexandria database", "space_group": "C2/m", "cell": {"a": 15.477, "b": 3.956, "c": 6.908, "beta": 115.9}, "sites": [["Mg", "2a", 0, 0, 0], ["Cd", "2d", 0, 0.5, 0.5], ["Br", "4i", 0.1122, 0, 0.4315], ["Br", "4i", 0.3905, 0, 0.0492]]}}, "values": {"formation_energy_eV_per_atom": -1.373, "energy_above_hull_meV_per_atom": 7, "cohesive_energy_eV_per_atom": 2.88, "band_gap_eV": 3.73, "gap_is_direct": false, "least_direct_gap_eV": 3.85, "density_g_per_cm3": 4.56, "volume_Å3_per_atom": 27.69, "magnetic_order": "none", "dimensions_of_bonding": 2, "is_polar": false, "nearest_neighbours_Å": {"Mg–Br": 2.68, "Cd–Br": 2.76}, "neighbours": {"Mg": "6 Br (2 at 2.68 and 4 at 2.69 Å) [MgBr₆ octahedron]", "Cd": "6 Br (4 at 2.76 and 2 at 2.78 Å) [CdBr₆ octahedron, angles 87 to 93°]", "Br1": "1 Mg at 2.68 Å and 2 Cd at 2.76 Å", "Br2": "2 Mg at 2.69 Å and 1 Cd at 2.78 Å"}, "shortest_distances_of_other_pairs_Å": {"Mg–Mg": 3.9, "Cd–Cd": 3.9, "Mg–Cd": 3.91}, "lowest_mixture_of_other_formulas": [{"formula": "CdBr2", "space_group": "P6_3mc", "share_of_atoms": 0.5, "formation_energy_eV_per_atom": -1.048, "structure_is_from": "the Materials Project"}, {"formula": "MgBr2", "space_group": "P-3m1", "share_of_atoms": 0.5, "formation_energy_eV_per_atom": -1.71, "structure_is_from": "the Materials Project"}], "energy_above_that_mixture_meV_per_atom": 7}, "notes_on_the_results": {"notes": ["Through its 6 Br, Mg shares edges with 2 Mg and 4 Cd. Through its 6 Br, Cd shares edges with 4 Mg and 2 Cd.", "The strongest bonds, judged by their lengths, form layers, and the shortest contact between those is Br–Br at 3.86 Å.", "No moments survive from a start with parallel spins.", "The band gap is indirect, from the zone-boundary point k = (1, 0, −0.5) to Γ. The least direct gap lies at Γ. Here k is in the reciprocal axes of the conventional cell."]}, "run_times": {"relaxation_and_ground_state": ["The learned potential PET-MAD, first guess at the structure, which DFT may not use (6 atoms): 13 s on 4 vCPUs (AMD EPYC).", "r²SCAN+rVV10 single point (6 atoms, 48 k-points, spin-polarised): 9 s on 4 vCPUs (Intel Xeon).", "r²SCAN+rVV10 relaxation (6 atoms, 48 k-points, 7 steps): 13 s on 4 vCPUs (Intel Xeon).", "r²SCAN+rVV10 relaxation (6 atoms, 240 k-points, 2 steps): 8 s on 16 vCPUs (Intel Xeon).", "r²SCAN+rVV10 single point with band energies, 3 runs (6 atoms, 60 k-points): from 6 s (bands at 10 k-points) to 14 s (bands at 126 k-points) on 4 vCPUs (Intel Xeon), summing to 30 s.", "Together these used 6.5 vCPU-minutes."]}}